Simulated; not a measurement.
{"formula": "SmZn12", "space_group": "I4/mmm", "property": "optical response and colour of a metal", "method": {"name": "r²SCAN", "program": "our DFT code", "known_error": "In our tests on 21 metals, its reflectance near 633 nm missed the measured one by 4 percentage points in the median, but by 19 to 28 in copper, TiN and AuAl₂, and in an earlier test by 38 in VN."}, "notes": ["The spectrum is that of independent particles, without local fields or spin–orbit coupling. The free electrons' damping isn't calculated, but taken as 0.1 eV. The transitions between bands are smeared by 0.1 eV, and their lifetimes, which would smooth peaks and dips, are left out.", "A reflectance is a flat surface's at normal incidence, and the colour is that of its mirror reflection in daylight. They and ε are means over polarisations. The film is free-standing and has that mean ε, and the sunlight is AM1.5G. The sphere is far smaller than the wavelength, and a value for a range is a mean over photon energy. The dip is the lowest clear local minimum from 390 to 750 nm, and its place is only rough.", "The 4f electrons of Sm are held in the core, so every transition from or to them is missing.", "The lowest plasmon is taken as the first energy at which ε₁ rises through zero with an ε₂ under 2, or under 5 if that zero is sharp. The strongest peak of energy loss can lie far higher. Over 8 eV ε₁ often grazes zero, so the plasmon can be many eV wide, and another zero could have counted. Its energy hasn't been tested against measurement.", "The remaining notes are on the crystal's structure and ground state.", "Sm is calculated as trivalent, with its 4f electrons held in the core, so their moment and levels are left out. Its PAW file is pslibrary's, regenerated with an added f projector that was set by agreement with VASP."], "values": {"unscreened_plasma_energy_of_free_electrons_eV": 5.8, "least_unscreened_plasma_energy_over_polarisations_eV": 5.02, "polarisation_of_plasmon_and_onset": "along c", "lowest_plasmon_eV": 12.34, "interband_onset_eV": null, "reflectance_percent": {"450 nm": 71, "550 nm": 66, "633 nm": 60, "650 nm": 60}, "permittivity_at_633_nm": {"ε1": 4.9, "ε2": 35}, "dip_in_reflectance": {"wavelength_nm": 660, "reflectance_percent": 59}, "interband_ε2": {"0.5 eV": 60, "0.75 eV": 51, "1 eV": 41, "1.25 eV": 30, "1.5 eV": 31, "2 eV": 36, "3 eV": 20, "5 eV": 4.9}, "colour_CIELAB": {"L*": 85, "a*": -2, "b*": -4, "C*": 5}, "sunlight_absorbed_by_an_opaque_piece_percent": 32, "daylight_through_a_10_nm_film_percent": 10, "width_of_hyperbolic_range_eV": 0.0, "absorption_of_a_small_sphere_in_water_um2_per_um3": {"400 to 700 nm": 8.0, "700 to 1350 nm": 4.0}, "mean_interband_ε2_from_800_to_2500_nm": 41}, "structure": {"cell": {"a": 8.796, "c": 5.126}, "sites": [["Sm", "2a", 0, 0, 0], ["Zn", "8f", 0.25, 0.25, 0.25], ["Zn", "8i", 0.3555, 0, 0], ["Zn", "8j", 0.2799, 0.5, 0]], "relaxed_in": "r²SCAN", "starting_structure": "a measured one from the Crystallography Open Database"}, "ground_state": {"method": "r²SCAN", "program": "our DFT code", "energy_above_hull_meV_per_atom": 8, "magnetic_order_without_4f_moments": "none"}, "notes_on_the_results": {"notes": ["The free electrons' plasma energy is 5.80 eV (5.0 across c and 7.1 along c). The plasmon is given for light polarised along c, where the crystal conducts best. That polarisation's ε₁ first rises through zero at 1.98 eV, but with an ε₂ of 26 that is too damped to count as a plasmon. The lowest zero that is sharp, or has little loss, is the plasmon at 12.34 eV.", "Up to 8 eV, the mean ε₂ of the transitions between bands has a local peak of 39 at 2.2 eV. For light polarised along c, the ε₂ of the transitions between bands is already over 1 at 0.3 eV, the lowest energy that is looked at, so no onset is given. A clear window, in which it stays under 1 just above the plasmon, is looked for only where the plasmon lies under 5 eV.", "At 633 nm, by axis, ε is 7.6 + 39i across c and −0.32 + 25i along c. Depending on the polarisation, it reflects 61% across c and 58% along c, a contrast of 4 points by the unrounded values.", "The absorption of a small sphere of it in water has no strong, clear peak between 0.5 and 5 eV, but rises to 64 μm² per μm³ by 5 eV. The sphere's plasmon needs ε₁ near −3.5 and a small ε₂.", "From 1.31 eV to 1.97 eV, ε₁ is negative for one polarisation and positive for another, and that is the widest of several such stretches. But to count as hyperbolic it has to be larger in size than ε₂ in both, and no such range is 0.05 eV wide. Within that stretch it comes nearest at 1.77 eV, where ε is 5.5 + 34i across c and −4.0 + 24i along c."]}, "run_times": {"this_property": ["Our DFT code, r²SCAN single point with independent-particle optics (13 atoms, 320 k-points, 66 empty bands): 34 min on 4 vCPUs (AMD EPYC)."]}}